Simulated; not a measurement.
{"formula": "Sc8C4N", "space_group": "R-3m", "property": "dilute substitutional solute", "of": {"solute": "Pt"}, "method": {"name": "r²SCAN supercell, relaxed in a fixed cell and corrected for its strain", "program": "dft", "known_error": "In pure non-magnetic metals, plain r²SCAN missed 22 measured heats of solution by 0.13 eV on average and up to 0.5, 32 changes of volume by 0.6 Å³ and up to 3.8, with transition metals' the worst, and 18 bindings with a vacancy by 0.07 eV and up to 0.2, and all three heats at saturation were 0.3 to 0.7 eV too high; no compound was checked; no magnet was checked in this functional."}, "notes": ["One atom of Pt took the place of one of N or C or Sc in a ferromagnetic supercell of 52 atoms that repeats every 9.4 Å, and the atoms were relaxed in the fixed cell. Each of five unlike sites was calculated.", "An element's sites are numbered in the order in which the structure lists them.", "The remaining notes are on the crystal's structure and ground state.", "r²SCAN can give a metal moments that are too large, or that the real one lacks, and can choose the wrong order."], "caution": "Some of these results are doubtful; see the notes after them.", "values": {"replaces": "N", "heat_of_solution_from_its_element_eV": -1.44, "chemical_potential_of_the_replaced_atom_for_that_heat_from_its_element_eV": -4.0, "heat_of_solution_at_saturation_eV": 0.98, "change_of_volume_Å3_per_solute_atom": 22.5}, "structure": {"cell": {"a": 6.624, "c": 16.251}, "sites": [["Sc", "6c", 0, 0, 0.2607], ["Sc", "18h", 0.1608, 0.8392, 0.589], ["C", "3a", 0, 0, 0], ["C", "9e", 0.5, 0, 0], ["N", "3b", 0, 0, 0.5]], "relaxed_in": "r²SCAN", "starting_structure": "a calculated one from the Alexandria database"}, "ground_state": {"method": "r²SCAN", "program": "dft", "energy_above_hull_meV_per_atom": 36, "magnetic_order": "ferromagnetic", "kind_of_order_is_decided_in_this_method": false}, "notes_on_the_results": {"notes": ["Its heat of solution on N is −1.44 eV, counted from fcc Pt (space group Fm-3m), so dissolving it gives off heat. By these energies the host lies above a mixture of other phases, and so can't grow in equilibrium. The conditions that those would set stand in for its growth, with a chemical potential, counted from the element at 0 K, of −4.00 eV for N. The heat would be −1.38 eV on C1, −0.19 eV on Sc1, 0.42 eV on C2 and 1.23 eV on Sc2. At saturation the heat on N is 0.98 eV, with chemical potentials, counted from the elements at 0 K, of −2.42 eV for Pt and −4.00 eV for N, in equilibrium with solid Sc₂C (structure by analogy), solid Sc₄C₃ from the Materials Project, solid ScN from the Materials Project and solid Sc₂Pt from the Materials Project. That heat depends on how stable solid Sc₂C really is, for which only a predicted structure was used. The higher the heat at saturation, the less dissolves. The host lies 36 meV per atom above its competing phases of other formulas, and is taken as level with them for the chemical potentials, which is a convention: setting them by the host and some of those phases could move a heat by many times that much.", "With the Pt on N, relaxing moves the nearest atoms: 6 Sc by 0.21 Å outwards. The Pt stays on the site, and as nearest neighbours has 6 Sc at 2.55 Å. By the cell's stress and the host's bulk modulus, each atom of Pt would swell the crystal by 22.5 Å³, or 142% of a mean atom's volume. For the fixed cell's strain, 0.16 eV has been taken off its energy there. For a large misfit, larger cells changed the heats by up to 0.2 eV in our three tests, and may change them by more. The Pt has next to no moment. It changes the crystal's net moment by −0.60 μB.", "On C1 the Pt would change the volume by +17.0 Å³, and has 6 Sc at 2.57 Å. On Sc1 it would change the volume by −9.4 Å³, and has 3 C at 2.28 Å. On C2 it would change the volume by +10.4 Å³, and has 6 Sc at 2.46 to 2.65 Å and 1 C at 2.85 Å. On Sc2 it would change the volume by −9.3 Å³, and has 3 C at 2.17 to 2.31 Å and 1 N at 2.62 Å.", "No site between the atoms was calculated. Each cell was relaxed again after the Pt had been pushed 0.3 Å off its place, so that no symmetry could hold it. That lowered the cell's energy by 0.03 eV for the lone Pt on C2, and the results above are for that form. A lower form may still have been missed. Zero-point motion and the entropy of vibrations are left out."]}, "run_times": {"this_property": ["Choice of a supercell: 2 s on 16 vCPUs (Intel Xeon).", "r²SCAN single point (13 atoms, 784 k-points, spin-polarised): 79 s on 4 vCPUs (Intel Xeon Platinum 8375C).", "r²SCAN single point, 20 runs (spin-polarised): from 14 s (13 atoms, 784 k-points) to 18 min (52 atoms, 196 k-points) on 16 vCPUs, summing to 68 min.", "r²SCAN relaxation in a fixed cell, 16 runs (52 atoms, 3×3×3 k-mesh, spin-polarised): from 44 s (4 steps) to 12 min (11 steps) on 16 vCPUs, summing to 62 min.", "Together these used 35 vCPU-hours.", "Its runs, timed or not, include those on the perfect crystal, but not any shared ones behind its elements' energies and its competing phases."]}}